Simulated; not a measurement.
{"formula": "ScZr5Al3", "space_group": "P6_3/mcm", "property": "orbital make-up of the electronic states", "method": {"name": "r²SCAN, with Löwdin's projections of the states", "program": "our DFT code", "known_error": "In our tests on 61 crystals, our DFT code and VASP agreed within 0.05 eV on a centre and 1 point on a share nine times in ten, but another choice of orbitals often changes a share by 10 to 60% of itself, and typically moves a centre by 0.1 eV, or by 0.3 for an early metal's d and 0.7 for a metal's p."}, "notes": ["Our DFT code projects the states on free atoms' orbitals, made orthogonal by Löwdin's method, and our own script averages over energy, so counts and shares are approximate.", "A shell's centre is the mean energy of the middle 80% of its filled states, over all its element's atoms, and its marks are the means around their 10% and 90% points. Its count includes its share of the bonds, so a formally empty shell has one too.", "Energies are from the Fermi level, and states are counted down to −17 eV. A shell may have gaps between its marks, so its centre is a mean and needn't be a level. Weight in a distant band can pull a mark far out, and the centre too.", "Densities of states are of both spins, and are converged to about 5%, except beside narrow peaks and in dips. Those at the Fermi level are averaged over about 0.1 eV, so beside a steep edge they take in its tail.", "The rest of the states lies in shells that aren't named, such as most elements' outer s, or in no orbital, as between the atoms. Most metals' empty p shells aren't projected on, so their neighbours' counts and shares take in part of that weight.", "The d shell of Sc is wide enough to take in part of the neighbours' states, so its weight in the filled states and at the Fermi level can be too high.", "The remaining notes are on the crystal's structure and ground state.", "r²SCAN can give a metal moments that are too large, or that the real one lacks, and can choose the wrong order."], "values": {"filled_shells": {"Sc 3d": {"electrons_per_atom": 1.8, "centre_eV": -1.26, "lower_mark_eV": -3.6, "upper_mark_eV": -0.2}, "Zr 4d": {"electrons_per_atom": 3.1, "centre_eV": -1.39, "lower_mark_eV": -3.8, "upper_mark_eV": -0.3}, "Al 3p": {"electrons_per_atom": 2.4, "centre_eV": -1.96, "lower_mark_eV": -3.8, "upper_mark_eV": -0.6}}, "states_at_the_fermi_level_per_eV_per_atom": 0.72, "mean_states_per_eV_per_atom_in_ranges_from_the_fermi_level": {"−1.5 to 0 eV": 1.04, "−0.3 to 0 eV": 0.91, "0 to 0.3 eV": 0.64, "0 to 1.5 eV": 0.69}, "shares_at_the_fermi_level_percent": {"Zr 4d": 75, "Sc 3d": 9, "Al 3p": 9, "the rest": 7}, "states_at_the_fermi_level_per_eV_per_atom_of_its_element": {"Sc 3d": 0.59, "Zr 4d": 0.97, "Al 3p": 0.19}}, "structure": {"cell": {"a": 8.496, "c": 5.943}, "sites": [["Sc", "2b", 0, 0, 0], ["Zr", "4d", "1/3", "2/3", 0], ["Zr", "6g", 0.3313, 0, 0.25], ["Al", "6g", 0.6626, 0, 0.25]], "relaxed_in": "r²SCAN", "starting_structure": "a calculated one from the Alexandria database"}, "ground_state": {"method": "r²SCAN", "program": "our DFT code", "energy_above_hull_meV_per_atom": 18, "magnetic_order": "ferromagnetic"}, "notes_on_the_results": {"notes": ["Within 1.5 eV of the Fermi level the density of states, per eV and atom and averaged over about 0.1 eV, is highest (1.57) at −1.30 eV. It stays above half of that from −2.03 to −1.07 eV, which reaches beyond those 1.5 eV. Within 1.5 eV of the Fermi level it is lowest (0.50) at +0.30 eV."]}, "run_times": {"this_property": ["Our DFT code, r²SCAN single point with density of states, 2 runs (18 atoms, 891-point k-mesh for the density of states, spin-polarised): 54 s (150 k-points) and 91 s (576 k-points) on 16 vCPUs (AMD EPYC)."]}}